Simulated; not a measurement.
{"formula": "Mg4Hf", "space_group": "I4/mmm", "property": "plasma frequency and Fermi velocity", "method": {"name": "r²SCAN", "program": "The DFT code and BoltzTraP2 26.3.1", "known_error": "In our tests on 28 metals, its plasma frequencies missed the measured ones by 13% in the median and were mostly too high, most of all in the magnets Fe and FeSn, at 1.7 and 2.6 times the measured."}, "notes": ["BoltzTraP2 interpolated the bands from 456 irreducible k-points. The sums over the Fermi surface are at 300 K, without spin–orbit coupling. The plasma frequency is Drude's, unscreened. All electrons are taken to have one mean free path λ, which isn't calculated. Correlations that make electrons heavier are left out."], "values": {"plasma_frequency_eV": 4.94, "rms_fermi_velocity_1e5_m_per_s": 6.58, "resistivity_times_mean_free_path_1e-16_ohm_m2": 14.1, "lowest_plasma_frequency_eV": 3.36, "highest_plasma_frequency_eV": 5.56, "resistivity_times_mean_free_path_along_best_axis_1e-16_ohm_m2": 11.3, "resistivity_times_mean_free_path_along_worst_axis_1e-16_ohm_m2": 28.2}, "structure": {"cell": {"a": 3.159, "c": 22.021}, "sites": [["Mg", "4e", 0, 0, 0.2001], ["Mg", "4e", 0, 0, 0.4006], ["Hf", "2a", 0, 0, 0]], "relaxed_in": "r²SCAN", "starting_structure": "a calculated one from the Alexandria database"}, "ground_state": {"method": "r²SCAN", "program": "dft", "energy_above_hull_meV_per_atom": 56, "magnetic_order": "none"}, "notes_on_the_results": {"notes": ["The plasma frequency is 5.56 eV in the ab plane and 3.36 along c, with a root mean square of 4.94. On their own k-mesh, these sums have 0.47 states per eV and atom at the Fermi level.", "The resistivity times λ is 11.3 × 10⁻¹⁶ Ω m² in the ab plane and 28.2 along c, with a harmonic mean of 14.1."]}, "run_times": {"this_property": ["r²SCAN single point with band energies, 4 runs (5 atoms, 400 k-points): from 5 s (bands at 72 k-points) to 16 s (bands at 320 k-points) on 4 vCPUs, summing to 43 s.", "r²SCAN single point with band energies (5 atoms, 400 k-points, bands at 456 k-points): 5 s on 16 vCPUs (AMD EPYC).", "BoltzTraP2, band interpolation and Boltzmann transport, 3 runs (5 atoms, 4 bands): from 7 s (72 irreducible k-points) to 8 s (456 irreducible k-points) on 4 vCPUs (AMD EPYC), summing to 22 s.", "Together these used 5.7 vCPU-minutes."]}}